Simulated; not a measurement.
{"formula": "Na2MgSi5O12", "space_group": "P2/c", "property": "point defect", "of": {"defect": "F on O's site", "site": ["O", "4g", 0.1929, 0.4942, 0.9018]}, "method": {"name": "HSE06 supercell at one k-point, with the atoms held where r²SCAN left them after a search in PBEsol, and corrected for its size", "program": "VASP 6.6.1, with our DFT code for the band gap and the permittivities, and pydefect 0.10.1 for the correction"}, "notes": ["Only the nearest neighbours are listed, so longer bonds may be left out.", "The remaining notes are on the crystal's structure and ground state.", "The gap in r²SCAN is typically 20 to 30% too narrow, by our tests."], "caution": "Some of these results are doubtful; see the notes after them.", "values": {"host_band_gap_eV": 7.0, "stable_charges": [1, -1], "transition_levels": [{"charges": "+1/-1", "above_valence_band_eV": 5.74, "below_conduction_band_eV": 1.26}]}, "structure": {"cell": {"a": 5.272, "b": 8.629, "c": 9.236, "beta": 104.62}, "sites": [["Na", "2e", 0, 0.052, 0.25], ["Na", "2f", 0.5, 0.4571, 0.25], ["Mg", "2e", 0, 0.6553, 0.25], ["Si", "2f", 0.5, 0.8469, 0.25], ["Si", "4g", 0.1989, 0.3351, 0.4628], ["Si", "4g", 0.3182, 0.1515, 0.0448], ["O", "4g", 0.0854, 0.2472, 0.0924], ["O", "4g", 0.1929, 0.4942, 0.9018], ["O", "4g", 0.2606, 0.1558, 0.8621], ["O", "4g", 0.3004, 0.307, 0.6439], ["O", "4g", 0.3168, 0.0151, 0.6243], ["O", "4g", 0.3994, 0.2336, 0.3872]], "relaxed_in": "r²SCAN", "starting_structure": "a measured one from the Crystallography Open Database"}, "ground_state": {"method": "r²SCAN", "program": "our DFT code", "energy_above_hull_meV_per_atom": 13, "magnetic_order": "none"}, "notes_on_the_results": {"notes": ["Charges from +1 to −1 were calculated, in a supercell of 120 atoms whose images lie 10.1 Å apart. There, at one mean-value k-point, away from Γ, VASP relaxed 13 defect structures with PBEsol, and then, with r²SCAN, the best at each charge that the defect held. A relaxation stops, often at its first step in the second functional, once it is predicted to gain under 4 meV more in the first or 8 meV in the second, and that gain is counted. One that runs out of steps may have up to 50 meV left. The size correction (after Kumagai and Oba) uses a static permittivity of 6.5 to 7.7 by axis. Of three sites it is on the one that is lowest at a charge of +1, by 0.67 and 0.76 eV in PBEsol. Its other charges were started only there, and on another site its levels may differ. Of the six sites that O has, only three were calculated.", "VASP then ran HSE06 on three of the defect's structures and on the perfect cell, with the atoms held. Those are the states that were stable in r²SCAN or might become so, and the hybrid hasn't tested any other charge. The valence-band top is the perfect cell's highest level, moved by r²SCAN's step from its k-point to the true top, and the gap of 7.0 eV is HSE06's by our DFT code.", "As the Fermi level rises through the gap, the defect's charge goes from +1 to −1. (+1/−1) lies 5.74 eV above the valence-band top and 1.26 eV below the conduction-band bottom. It takes more than one electron at once (negative U), and there the charge 0 lies 0.23 eV higher.", "Counting from the valence-band top, the study from r²SCAN's energies, in the same gap, has (+1/0) at 5.03 eV; (0/−1) unsettled at 6.50 eV. That study's energy at a charge of 0 isn't plain r²SCAN's, whose self-interaction tends to spread a carrier. The trapped electron's energy is taken from its orbital, as calculated in the same structure without that carrier. Not all of that study's levels are settled.", "At a charge of +1, it has 1 Si at 1.64 Å and 1 Mg at 2.23 Å, where O had 1 Si at 1.57 Å and 1 Mg at 1.99 Å. At a charge of −1, it has 2 Si at 1.86 to 2.31 Å and 2 Na at 2.34 to 2.39 Å, where O had 1 Si at 1.57 Å, 1 Mg at 1.99 Å and 1 Na at 2.43 Å (of which 1 Mg is now 2.98 Å away), and lies 1.6 Å off the site.", "With self-interaction taken out, the study in r²SCAN traps an electron 1.98 eV from the conduction-band bottom, at a charge of 0. Methods can differ by half an eV or more on such a carrier, even on one structure.", "HSE06 often makes so wide a gap too narrow, by a few tenths of an eV or, in the widest, by over 2 eV, so levels may lie further from one edge or both than is given, and one just inside the true gap may be missed."], "on_the_method": {"known_error": "Twenty donors' levels were 0.13 eV from measured ones on average, but the eight deeper than 0.1 eV were 0.3 off and the worst 1.2."}}, "run_times": {"this_property": ["Our DFT code, r²SCAN single point (40 atoms, 24 k-points): 16 s on 4 vCPUs (AMD EPYC).", "Our DFT code, HSE06 single point with band energies (40 atoms, 16 k-points, bands at 1 k-point): 2.4 min on 16 vCPUs (Intel Xeon).", "Our DFT code, r²SCAN single point with band energies (40 atoms, 54 k-points, bands at 4 k-points): 10 s on 16 vCPUs (Intel Xeon).", "Our DFT code, r²SCAN DFPT Γ-point phonons, permittivity and Born charges with their ground state (40 atoms, 24 k-points, further k-points of its own for the field's response): 1.7 min on 16 vCPUs (AMD EPYC).", "pydefect, finite-size charge corrections, 17 runs: 2 to 8 s each on 4 vCPUs (AMD EPYC), summing to 61 s.", "Its runs, timed or not, include those on the perfect crystal, and the semilocal search for the defect's structures."]}}